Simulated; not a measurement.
{"formula": "Ra3Fe2O8", "space_group": "R-3m", "property": "effective masses", "method": {"name": "r²SCAN+U without spin–orbit coupling or phonons, as the bare bands' conductivity masses, averaged over each edge's carriers at 300 K", "program": "The DFT code and BoltzTraP2 26.3.1", "known_error": "We have no test on magnets, whose masses depend strongly on the functional and the U."}, "notes": ["A carrier's mass is the harmonic mean over directions.", "The distance to the next band is the least at one k-point, among the states within 0.1 eV of the edge.", "The moments are held in their order, which a real crystal may have lost at 300 K. Another order, even of nearly the same energy, can halve or double a heavy mass.", "These masses can depend strongly on the U, and with the same U two codes differed by a quarter in one of our tests. Real carriers in such a crystal may hop as small polarons, which are left out.", "Coordinates of k are in the reciprocal axes of the conventional cell.", "The remaining notes are on the crystal's structure and ground state.", "Nearly all the compounds of Ra from which the hull is built are copies of like elements' compounds, so a missing competing phase is likelier than usual.", "In our tests on oxides, the gap in r²SCAN with a U missed measured ones by 0.5 eV on average, and was about as often too wide as too narrow.", "r²SCAN+U can choose the wrong magnetic order, or give one to a crystal that really has none."], "caution": "Some of these results are doubtful; see the notes after them.", "structure": {"cell": {"a": 5.754, "c": 22.649}, "sites": [["Ra", "3a", 0, 0, 0], ["Ra", "6c", 0, 0, 0.2078], ["Fe", "6c", 0, 0, 0.4038], ["O", "6c", 0, 0, 0.3267], ["O", "18h", 0.1574, 0.8426, 0.5663]], "relaxed_in": "r²SCAN+U (U = 2.5 eV on Fe)", "starting_structure": "a guess, made by putting other elements into another crystal's structure, with its cell estimated from like compounds, by learned potentials and a fit to DFT's volumes"}, "values": {"electron_mass_mₑ": 2.8, "electron_masses_by_direction_mₑ": {"in the ab plane": 2.0, "along c": 15}, "electron_density_of_states_mass_mₑ": 6.2, "effective_density_of_conduction_states_at_300_K_per_cm3": 3.9e+20, "conduction_bottom_at": "zone-boundary point k = (0, 0.5, 1)", "distance_to_the_next_conduction_band_of_its_spin_eV": 0.3, "hole_mass_mₑ": 1.7, "hole_masses_by_direction_mₑ": {"in the ab plane": 7.7, "along c": 0.67}, "hole_density_of_states_mass_mₑ": 3.4, "effective_density_of_valence_states_at_300_K_per_cm3": 1.5e+20, "valence_top_at": "Γ", "distance_to_the_next_valence_band_of_its_spin_eV": 1.1}, "ground_state": {"method": "r²SCAN+U", "program": "dft", "energy_above_hull_meV_per_atom": 99, "magnetic_order": "antiferromagnetic"}, "notes_on_the_results": {"notes": ["The gap of these bands, 0.33 eV, is well under HSE06's, 1.65, but HSE06 can overstate the gaps of such compounds, so either may be the nearer.", "The real crystal may be a metal, without these band edges."]}, "run_times": {"this_property": ["r²SCAN+U single point with band energies, 5 runs (13 atoms, 196 k-points, spin-polarised): from 17 s (bands at 32 k-points) to 2.9 min (bands at 320 k-points) on 16 vCPUs, summing to 9.1 min.", "BoltzTraP2, band interpolation and Boltzmann transport (13 atoms, 6 bands, 461 irreducible k-points): 4 s on 4 vCPUs (AMD EPYC).", "Together these used 2.4 vCPU-hours."]}}